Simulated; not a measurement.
{"material": "amorphous B₀.₈Al₀.₂O₁.₅ on Si", "family": "amorphous insulators on silicon, germanium and other cubic channels", "design": {"channel": "Si", "host": "B", "guest": "Al", "share": 0.2, "nitrogen": 0}, "what": "one cell of amorphous B₀.₈Al₀.₂O₁.₅", "formula": "Al10B40O75", "method": "Quenched from the melt with the learned potential PET-MAD, which also gave the vibrations, and relaxed with its cell in r²SCAN (our DFT code). The gap with vibrations is from one snapshot, so its difference from the gap at rest is noisy. A gap is at Γ. It passes over one filled level for every 20 anions, and up to as many empty ones that are spread over fewer than ten atoms. The optical permittivity is from r²SCAN in VASP.", "check_against_measurements": {"summary": "This method failed its check, against internal photoemission from one group on 12 channels and photoemission from seven groups on silicon. Between channels, a change in the insulator's conduction edge over the channel's valence edge was 0.68 eV off (root mean square), where 0.5 was allowed and predicting no change gives 0.70. A change of insulator was 0.69 eV off for electrons, against 0.64, and 0.87 for holes, against 0.92. Without silica, both were about twice as far off as predicting no change. Against internal photoemission, the conduction edges of insulators other than silica lay 0.5 eV too low on silicon, on average, and 0.5 eV too high on germanium. Barriers for holes were 0.7 eV too high on average, and Al₂O₃'s and HfO₂'s on silicon 0.9 to 2.3 eV too high. Nine of the alloy channels weren't compared, SiGe among them. The channel's gap, which the barrier for electrons subtracts, is unchecked, as are the density, the permittivity and the bonds.", "properties": {}}, "caveats": ["By our own rule, a cell is partly crystallised if its cations' strongest Bragg peak is over half a perfect crystal's. Glassy ones have 0.15 to 0.4 of it, and some lie between.", "The hybrid's gaps of these glasses can miss those of real films by about 2 eV either way. Silica's is 9.9 eV against a measured 8.9 (Afanas'ev and Stesmans, 2000)."], "quench_ps": 14.1, "partly_crystallised": false, "density_g_cm3": 1.673, "optical_permittivity_zz": 1.928, "gap_ev": {"r2scan": 5.619, "hse06": 6.658, "dielectric_dependent_pbe0": 10.119, "dielectric_dependent_pbe0_with_vibrations": 9.745}, "cations": {"Al": {"anions_around": 4.0, "median_bond_angstrom": 1.754}, "B": {"anions_around": 3.0, "median_bond_angstrom": 1.367}}, "largest_force_left_ev_angstrom": 0.055, "structure_from_learned_potential": {"lattice_angstrom": [[12.09, 0.0, 0.0], [0.0, 12.09, 0.0], [0.0, 0.0, 12.09]], "sites_fractional": [["O", 0.0668, 0.4306, 0.4992], ["O", 0.9055, 0.9087, 0.75], ["O", 0.1417, 0.858, 0.0903], ["O", 0.2209, 0.1614, 0.021], ["B", 0.6916, 0.443, 0.451], ["B", 0.7918, 0.1311, 0.3583], ["Al", 0.1173, 0.7181, 0.149], ["B", 0.5178, 0.4928, 0.1116], ["O", 0.14, 0.0246, 0.6877], ["O", 0.5719, 0.8591, 0.2508], ["B", 0.4234, 0.6268, 0.0034], ["B", 0.1562, 0.9157, 0.6653], ["B", 0.8538, 0.5064, 0.9863], ["O", 0.216, 0.6984, 0.2495], ["O", 0.4254, 0.4246, 0.1229], ["O", 0.069, 0.4868, 0.9135], ["O", 0.3395, 0.6677, 0.4011], ["Al", 0.3131, 0.6011, 0.5508], ["B", 0.2561, 0.2492, 0.0959], ["Al", 0.3191, 0.423, 0.009], ["O", 0.286, 0.873, 0.9603], ["B", 0.8965, 0.3762, 0.22], ["B", 0.0438, 0.5635, 0.9951], ["Al", 0.8571, 0.7754, 0.2222], ["O", 0.9901, 0.7064, 0.218], ["B", 0.3136, 0.7131, 0.2958], ["B", 0.9492, 0.6474, 0.6771], ["B", 0.5485, 0.1471, 0.9988], ["O", 0.4371, 0.1061, 0.9828], ["O", 0.7554, 0.7413, 0.4636], ["O", 0.36, 0.3197, 0.92], ["O", 0.8855, 0.8974, 0.2922], ["O", 0.0785, 0.1711, 0.3043], ["B", 0.8857, 0.1523, 0.6702], ["O", 0.6325, 0.086, 0.9562], ["B", 0.5552, 0.9433, 0.1787], ["O", 0.3228, 0.7379, 0.8169], ["O", 0.8104, 0.6538, 0.2998], ["B", 0.1143, 0.1256, 0.9761], ["B", 0.3407, 0.7823, 0.9173], ["O", 0.7407, 0.9252, 0.9636], ["O", 0.7514, 0.4975, 0.0356], ["O", 0.1759, 0.1025, 0.4613], ["B", 0.2157, 0.1074, 0.7055], ["B", 0.0699, 0.9086, 0.005], ["B", 0.3943, 0.9659, 0.4647], ["B", 0.2474, 0.7518, 0.7329], ["O", 0.5627, 0.2343, 0.0641], ["B", 0.8035, 0.2764, 0.5237], ["O", 0.2988, 0.9681, 0.1348], ["O", 0.4208, 0.7372, 0.9831], ["O", 0.5322, 0.7186, 0.3792], ["O", 0.782, 0.7959, 0.1067], ["O", 0.2263, 0.1919, 0.6296], ["O", 0.175, 0.8402, 0.7453], ["O", 0.9347, 0.5689, 0.033], ["O", 0.1222, 0.625, 0.0419], ["O", 0.0474, 0.9881, 0.3659], ["B", 0.6523, 0.981, 0.9958], ["O", 0.0031, 0.8453, 0.9518], ["B", 0.7195, 0.445, 0.1285], ["B", 0.9444, 0.9823, 0.3207], ["B", 0.0181, 0.532, 0.5221], ["O", 0.1631, 0.8831, 0.5541], ["O", 0.4863, 0.0079, 0.4284], ["O", 0.0568, 0.2019, 0.9215], ["O", 0.7637, 0.3808, 0.5115], ["Al", 0.9196, 0.7979, 0.8404], ["O", 0.5184, 0.2528, 0.2995], ["O", 0.2013, 0.2967, 0.4677], ["O", 0.8969, 0.095, 0.2989], ["O", 0.0064, 0.5605, 0.6302], ["O", 0.5158, 0.592, 0.0648], ["O", 0.9615, 0.4592, 0.2493], ["B", 0.5009, 0.7815, 0.2897], ["O", 0.9804, 0.6844, 0.7763], ["O", 0.8059, 0.7509, 0.9152], ["O", 0.3082, 0.9077, 0.407], ["B", 0.9861, 0.4261, 0.8666], ["Al", 0.3327, 0.1838, 0.9053], ["O", 0.8615, 0.055, 0.622], ["O", 0.8475, 0.2484, 0.623], ["Al", 0.3923, 0.0725, 0.1237], ["O", 0.5061, 0.0438, 0.2133], ["O", 0.3429, 0.5576, 0.9717], ["O", 0.7853, 0.3871, 0.198], ["O", 0.8768, 0.4423, 0.8962], ["B", 0.2519, 0.8997, 0.0641], ["B", 0.757, 0.6478, 0.4037], ["Al", 0.5605, 0.1091, 0.3616], ["O", 0.9326, 0.2675, 0.2128], ["B", 0.8148, 0.7683, 0.5566], ["Al", 0.95, 0.591, 0.302], ["B", 0.8669, 0.9446, 0.654], ["B", 0.9731, 0.1849, 0.2715], ["O", 0.8573, 0.6885, 0.6223], ["O", 0.2191, 0.3513, 0.0915], ["O", 0.5779, 0.9332, 0.07], ["B", 0.1034, 0.0865, 0.3786], ["B", 0.4532, 0.6674, 0.441], ["O", 0.7148, 0.5511, 0.4368], ["O", 0.8254, 0.8789, 0.5709], ["B", 0.0006, 0.2321, 0.8252], ["O", 0.8195, 0.2109, 0.4303], ["O", 0.9858, 0.5986, 0.4382], ["O", 0.3493, 0.2124, 0.1568], ["O", 0.085, 0.0213, 0.9995], ["O", 0.2723, 0.1135, 0.8016], ["Al", 0.4845, 0.2969, 0.1666], ["B", 0.2009, 0.1993, 0.5202], ["O", 0.9479, 0.1545, 0.7655], ["O", 0.3465, 0.9666, 0.5709], ["O", 0.4579, 0.6183, 0.5388], ["B", 0.7749, 0.8181, 0.9973], ["O", 0.6077, 0.4401, 0.1566], ["O", 0.0069, 0.3402, 0.7964], ["B", 0.566, 0.295, 0.3995], ["B", 0.1761, 0.404, 0.5012], ["B", 0.2594, 0.9157, 0.5114], ["O", 0.5833, 0.2124, 0.4692], ["O", 0.5958, 0.4035, 0.4049], ["O", 0.3999, 0.7642, 0.2411], ["O", 0.2511, 0.6866, 0.6437], ["O", 0.7002, 0.0836, 0.3266], ["O", 0.2574, 0.4755, 0.5246]]}, "structure_after_r2scan": {"lattice_angstrom": [[13.824, -0.468, -1.046], [-0.468, 11.802, 0.751], [-1.046, 0.751, 11.706]], "sites_fractional": [["O", 0.0495, 0.4416, 0.5864], ["O", 0.906, 0.9431, 0.7199], ["O", 0.1294, 0.8569, 0.0772], ["O", 0.2478, 0.1413, 0.0119], ["B", 0.7086, 0.4719, 0.4162], ["B", 0.8034, 0.1519, 0.3554], ["Al", 0.093, 0.7179, 0.1566], ["B", 0.5323, 0.4841, 0.1062], ["O", 0.1767, 0.0137, 0.6638], ["O", 0.5425, 0.7785, 0.2808], ["B", 0.409, 0.622, 0.0235], ["B", 0.1954, 0.9089, 0.6429], ["B", 0.8348, 0.4899, 0.9684], ["O", 0.1985, 0.7008, 0.2552], ["O", 0.4621, 0.3935, 0.1289], ["O", 0.0258, 0.4718, 0.9414], ["O", 0.3055, 0.654, 0.4319], ["Al", 0.2674, 0.5706, 0.5685], ["B", 0.2927, 0.208, 0.1027], ["Al", 0.3431, 0.4004, 0.0261], ["O", 0.2393, 0.8229, 0.9567], ["B", 0.8822, 0.4262, 0.2285], ["B", 0.0051, 0.5513, 0.0093], ["Al", 0.8736, 0.7916, 0.2021], ["O", 0.9921, 0.7282, 0.2286], ["B", 0.2885, 0.6957, 0.3126], ["B", 0.9428, 0.6732, 0.6908], ["B", 0.5365, 0.108, 0.0259], ["O", 0.4323, 0.0814, 0.9881], ["O", 0.7631, 0.7746, 0.435], ["O", 0.3672, 0.3153, 0.9278], ["O", 0.8743, 0.9281, 0.2446], ["O", 0.0365, 0.2163, 0.2707], ["B", 0.936, 0.1866, 0.626], ["O", 0.5999, 0.0421, 0.9967], ["B", 0.5524, 0.8723, 0.2013], ["O", 0.29, 0.7187, 0.8191], ["O", 0.8415, 0.6808, 0.3152], ["B", 0.1474, 0.1347, 0.9524], ["B", 0.3063, 0.7598, 0.9229], ["O", 0.6881, 0.9006, 0.9545], ["O", 0.7418, 0.4808, 0.9963], ["O", 0.1508, 0.1334, 0.4278], ["B", 0.2349, 0.1111, 0.6839], ["B", 0.0627, 0.9239, 0.9924], ["B", 0.4596, 0.9735, 0.492], ["B", 0.2173, 0.7205, 0.7235], ["O", 0.5601, 0.1966, 0.0871], ["B", 0.8271, 0.3148, 0.4877], ["O", 0.2938, 0.929, 0.1196], ["O", 0.3924, 0.7357, 0.9964], ["O", 0.4817, 0.6719, 0.4391], ["O", 0.8007, 0.7779, 0.0762], ["O", 0.231, 0.2033, 0.6009], ["O", 0.1585, 0.8135, 0.7005], ["O", 0.9083, 0.5521, 0.0294], ["O", 0.0752, 0.6186, 0.0617], ["O", 0.0207, 0.0196, 0.3363], ["B", 0.6351, 0.9351, 0.0274], ["O", 0.9781, 0.8763, 0.9549], ["B", 0.7201, 0.4695, 0.1055], ["B", 0.9236, 0.0126, 0.291], ["B", 0.0202, 0.5516, 0.5789], ["O", 0.2534, 0.8932, 0.5608], ["O", 0.5471, 0.9996, 0.4641], ["O", 0.1137, 0.2299, 0.8895], ["O", 0.792, 0.4218, 0.4707], ["Al", 0.9025, 0.8302, 0.8304], ["O", 0.5559, 0.2278, 0.3219], ["O", 0.0933, 0.2936, 0.4932], ["O", 0.8783, 0.1271, 0.2856], ["O", 0.9945, 0.5824, 0.6772], ["O", 0.5038, 0.5912, 0.069], ["O", 0.9539, 0.4812, 0.2931], ["B", 0.4654, 0.7282, 0.328], ["O", 0.9506, 0.7106, 0.794], ["O", 0.7896, 0.7991, 0.8709], ["O", 0.3831, 0.9002, 0.4414], ["B", 0.951, 0.4113, 0.8814], ["Al", 0.3458, 0.178, 0.9034], ["O", 0.9172, 0.0941, 0.5656], ["O", 0.8807, 0.2795, 0.5912], ["Al", 0.3959, 0.0168, 0.1255], ["O", 0.502, 0.9671, 0.2013], ["O", 0.3338, 0.5439, 0.0055], ["O", 0.7889, 0.4633, 0.2027], ["O", 0.8545, 0.4286, 0.8853], ["B", 0.2297, 0.869, 0.0532], ["B", 0.7683, 0.6788, 0.3848], ["Al", 0.6239, 0.1073, 0.4193], ["O", 0.8945, 0.3202, 0.1915], ["B", 0.8384, 0.8023, 0.521], ["Al", 0.959, 0.6152, 0.3381], ["B", 0.9006, 0.9796, 0.6086], ["B", 0.9397, 0.2298, 0.2476], ["O", 0.8768, 0.7149, 0.5951], ["O", 0.2678, 0.3106, 0.112], ["O", 0.6167, 0.867, 0.1265], ["B", 0.0711, 0.123, 0.3465], ["B", 0.4048, 0.6336, 0.4933], ["O", 0.7055, 0.5868, 0.3967], ["O", 0.8705, 0.9145, 0.5181], ["B", 0.0287, 0.2497, 0.8084], ["O", 0.8229, 0.2564, 0.3916], ["O", 0.0147, 0.6208, 0.4768], ["O", 0.3782, 0.1588, 0.1674], ["O", 0.0953, 0.035, 0.9637], ["O", 0.29, 0.1165, 0.7881], ["Al", 0.4964, 0.2515, 0.1778], ["B", 0.1596, 0.2127, 0.5059], ["O", 0.0108, 0.1851, 0.7187], ["O", 0.4126, 0.0077, 0.5789], ["O", 0.3975, 0.576, 0.5962], ["B", 0.7604, 0.8224, 0.9677], ["O", 0.6252, 0.4543, 0.1252], ["O", 0.9661, 0.3259, 0.8206], ["B", 0.6111, 0.2955, 0.4063], ["B", 0.117, 0.3995, 0.534], ["B", 0.3389, 0.9326, 0.5306], ["O", 0.6539, 0.2268, 0.4973], ["O", 0.6221, 0.41, 0.3828], ["O", 0.3721, 0.7262, 0.2644], ["O", 0.2099, 0.6399, 0.6529], ["O", 0.7264, 0.0805, 0.3622], ["O", 0.2048, 0.4515, 0.5219]]}, "run_times": ["r²SCAN and HSE06 on the channel's crystal in our DFT code (8 atoms): 26 s on 16 vCPUs (Intel Xeon).", "melt, quench and vibrations of the glass with PET-MAD, 6 runs (125 atoms): 2,141 to 2,921 s each on 4 vCPUs (AMD EPYC).", "r²SCAN relaxation of the glass in our DFT code, 6 runs (125 atoms): 354 to 1,582 s each on 16 vCPUs (AMD EPYC, Intel Xeon).", "levels of the glass in our DFT code, once with HSE06 and twice with dielectric-dependent PBE0, 6 runs (125 atoms): 179 to 398 s each on 16 vCPUs (AMD EPYC, Intel Xeon).", "melt and quench of the insulator on the channel with PET-MAD, 10 runs (254 atoms): 858 to 1,445 s each on 16 vCPUs (AMD EPYC, Intel Xeon).", "r²SCAN relaxation of the stack in our DFT code, 10 runs (254 atoms): 155 to 271 s each on 16 vCPUs (AMD EPYC, Intel Xeon)."]}